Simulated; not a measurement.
{"formula": "WN2", "space_group": "P6_422", "property": "relaxed structure and formation energy", "method": {"name": "r²SCAN", "program": "our DFT code", "known_error": "On compounds other than oxides and halides in our tests, it missed measured formation enthalpies by 0.06 eV per atom and volumes by 1.6% on average. Its competing phases and elements may have used any of our builds. Put on one zero, their energies agreed within 0.13 meV per atom in nine of ten, but about one magnetic run in fifty ended in another state."}, "notes": ["A learned potential took the relaxation's first steps, and DFT finished it. No distortion of lower symmetry was looked for, except any that an order of spins or orbitals brings, so the crystal may be unstable against one.", "The values with spin–orbit coupling rest on a further run, with no atom moved. All the others leave it out. In our tests on six compounds, our DFT code and VASP differed by 0.01 eV per atom on average in the coupling's effect on the formation energy.", "The hull is built from a list of measured and predicted phases of these elements, in the same method. Most of those were relaxed by a learned potential and then loosely by DFT, which in a few left the potential's cell as it was.", "In our tests the cohesive energies of 22 transition metals missed by 0.4 eV per atom on average, and a compound carries its elements' errors in proportion.", "The formation energy is relative to bcc W and N₂ molecules.", "The gap in r²SCAN is typically 20 to 30% too narrow, by our tests."], "values": {"formation_energy_eV_per_atom": -0.298, "energy_above_hull_meV_per_atom": 173, "cohesive_energy_eV_per_atom": 6.15, "band_gap_eV": 1.13, "gap_is_direct": false, "least_direct_gap_eV": 1.31, "density_g_per_cm3": 5.65, "volume_Å3_per_atom": 20.74, "magnetic_order": "none", "formation_energy_with_spin_orbit_eV_per_atom": -0.277, "band_gap_with_spin_orbit_eV": 1.13, "least_direct_gap_with_spin_orbit_eV": 1.23, "dimensions_of_bonding": 3, "is_polar": false, "nearest_neighbours_Å": {"W–N": 1.84}, "neighbours": {"W": "4 N at 1.84 Å [WN₄ tetrahedron]", "N": "2 W at 1.84 Å (156° apart)"}, "shortest_distances_of_other_pairs_Å": {"W–W": 3.6}, "lowest_mixture_of_other_formulas": [{"formula": "W2N3", "space_group": "Cm", "share_of_atoms": 0.833, "formation_energy_eV_per_atom": -0.562, "structure_is_from": "the Materials Project"}, {"formula": "N2", "space_group": "Pa-3", "share_of_atoms": 0.167, "formation_energy_eV_per_atom": -0.016, "structure_is_from": "the Materials Project"}], "energy_above_that_mixture_meV_per_atom": 173}, "measured": ["Measured on WN2 (hexagonal): density 7700 kg/m³, or 7.7 g/cm³.", "Measured on WN2 (hexagonal): density 7.7 g/cm³.", "Measured on WN2 (R-3m): volume 13.18 Å³/atom (diffraction)."], "structure": {"cell": {"a": 5.807, "c": 6.391}, "sites": [["W", "3c", 0.5, 0, 0], ["N", "6j", 0.2112, 0.4224, 0.5]], "relaxed_in": "r²SCAN", "before_relaxation": {"source": "a calculated one from the Materials Project", "space_group": "P6_422", "cell": {"a": 5.869, "c": 6.464}, "sites": [["W", "3c", 0.5, 0, 0], ["N", "6j", 0.2119, 0.4238, 0.5]]}}, "notes_on_the_results": {"notes": ["Through its 4 N, W shares corners with 4 W (W–N–W 156°).", "Another structure of this formula, one from the Materials Project in space group P6_3/mmc, lies 66 meV per atom below the crystal. That structure has a formation energy of −0.363 eV per atom and 9.5 Å³ per atom, and is listed with 6 atoms in its primitive cell. On its own mesh of k-points, that structure's gap is 1.6 eV in r²SCAN.", "No moments survive from a start with parallel spins.", "The band gap is indirect, from a point near k = (0, 0, 0.47) to Γ. The least direct gap lies at A. Here k is in the reciprocal axes of the conventional cell."]}, "run_times": {"relaxation_and_ground_state": ["The learned potential PET-MAD, first guess at the structure, which DFT may not use (9 atoms): 11 s on 4 vCPUs (Intel Xeon).", "Our DFT code, r²SCAN single point, 3 runs (9 atoms): from 5 s (48 k-points) to 12 s (294 k-points) on 4 vCPUs, summing to 23 s.", "Our DFT code, r²SCAN relaxation (9 atoms, 4×4×4 k-mesh, 4 steps): 8 s on 4 vCPUs (Intel Xeon 6975P-C).", "Our DFT code, r²SCAN single point with band energies, 2 runs (9 atoms, 4×4×4 k-mesh): 4 s (bands at 43 k-points) and 7 s (bands at 56 k-points) on 16 vCPUs.", "Our DFT code, r²SCAN single point with band energies (9 atoms, 4×4×4 k-mesh, bands at 6 k-points): 6 s on 4 vCPUs (Intel Xeon 6975P-C).", "Our DFT code, r²SCAN+SOC single point with band energies (9 atoms, 48 k-points, bands at 9 k-points): 8 s on 4 vCPUs (AMD EPYC 9R45).", "Together these used 6.7 vCPU-minutes."]}}